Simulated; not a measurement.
{"formula": "Cs3RuF7", "space_group": "P4/mbm", "property": "magnetic ordering temperature, exchange couplings and magnons", "method": {"name": "r²SCAN fit to collinear orders' energies, with a classical Monte Carlo", "program": "The DFT code and UppASD 6.0.2", "known_error": "On insulators in our tests, it came within a quarter of the measured ordering temperature for 8 of 17, and was mostly too high."}, "notes": ["These values belong to the calculated collinear order, which may well not be the real one, and another order would have others.", "The couplings are from the energies of collinear orders, with the relaxed crystal held. 13 runs were made, in cells of up to 44 atoms. The k-meshes have 24 to 54 points.", "The model leaves out anisotropy, which can hold a collinear order against a small gain.", "The Curie–Weiss temperature is much rougher than an ordering temperature, and can have the wrong sign where couplings compete.", "A coupling's neighbours are the number of such pairs that an atom of its first site has, on average.", "With the same couplings, quantum spins S would have mean-field and Curie–Weiss temperatures (S + 1)/S times as large as these classical ones.", "The remaining notes are on the crystal's structure and ground state.", "r²SCAN can choose the wrong magnetic order, or give one to a crystal that really has none."], "caution": "Some of these results are doubtful; see the notes after them.", "structure": {"cell": {"a": 8.484, "c": 6.255}, "sites": [["Cs", "2a", 0, 0, 0], ["Cs", "4h", 0.1892, 0.6892, 0.5], ["Ru", "2d", 0, 0.5, 0], ["F", "2b", 0, 0, 0.5], ["F", "4g", 0.162, 0.662, 0], ["F", "8k", 0.3866, 0.8866, 0.2159]], "relaxed_in": "r²SCAN", "starting_structure": "a calculated one from the Alexandria database"}, "values": {"curie_temperature_K": null, "mean_field_temperature_K": null, "curie_weiss_temperature_K": 0.044, "model_keeps_the_order": false, "magnon_bandwidth_meV": null, "mean_spins_with_what_they_induce_μB": {"Ru": 2.0}, "chief_couplings": [{"pair": "Ru–Ru", "distance_Å": 6.0, "neighbours": 4, "J_meV": 0.05}, {"pair": "Ru–Ru", "distance_Å": 6.25, "neighbours": 2, "J_meV": -0.08}, {"pair": "Ru–Ru", "distance_Å": 8.48, "neighbours": 4, "J_meV": -0.01}, {"pair": "Ru–Ru", "distance_Å": 8.67, "neighbours": 8, "J_meV": 0.0}]}, "ground_state": {"method": "r²SCAN", "program": "dft", "energy_above_hull_meV_per_atom": 0, "magnetic_order": "ferromagnetic", "kind_of_order_is_decided_in_this_method": false}, "notes_on_the_results": {"notes": ["They are fitted to E = −Σ J e·e over pairs of unit vectors, so a positive J favours parallel spins. There are 4 couplings, out to 8.7 Å, which take in those of longer bonds. The fit misses the energies by 0.00 meV per spin, where those energies span 0.36 meV per spin. One of the orders lies 0.16 meV per spin below the calculated order.", "All of one atom's couplings add up to: Ru +0.01 meV.", "Cooled in UppASD, the model ends in another collinear order, 0.16 meV per spin below this order. That gain is 96.5% of the cooled state's energy. In that state the Ru–Ru pairs at 6.25 Å that are parallel in this order have a mean cosine of −1.00, and the Ru–Ru pairs at 8.67 Å that are parallel in this order have a mean cosine of −1.00.", "In a classical Monte Carlo (UppASD) the cooled state orders at 0.83 K, against 1.2 K in mean field. Since that state isn't the collinear order that was calculated, neither of its temperatures is given as a value.", "The remaining notes are on the crystal's structure and ground state.", "The magnetic order is undecided, since the lowest states are too close to rank with confidence.", "The gap depends on the order: in r²SCAN and on the same k-points, another state, with opposed spins and no net moment, has a gap that is 0.06 eV wider.", "Without a U, the gap in r²SCAN of a compound with moments on an open d shell can be several times too narrow.", "The ground state leaves out spin–orbit coupling, which is strong on Ru, and can change or remove the moments, and with them the order and any gap."]}, "run_times": {"this_property": ["r²SCAN single point, 12 runs (spin-polarised): from 15 s (22 atoms, 54 k-points) to 80 s (44 atoms, 24 k-points) on 16 vCPUs (Intel Xeon), summing to 5.8 min.", "r²SCAN single point (22 atoms, 54 k-points, spin-polarised): 43 s on 4 vCPUs (Intel Xeon).", "UppASD, classical Heisenberg Monte Carlo temperature scan with the model's ground state (2 spins and 18 couplings per cell, supercells of some thousands of spins): 36 s on 16 vCPUs (AMD EPYC).", "Together these used 1.8 vCPU-hours."]}}